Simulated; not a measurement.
{"formula": "NH4ScAs2O7", "space_group": "P2_1/c", "property": "point defect", "of": {"defect": "Fe on Sc's site"}, "method": {"name": "r²SCAN supercell at one k-point, searched from several starting structures in PBEsol, corrected for its size, and set against HSE06's band edges", "program": "VASP 6.6.1, with our DFT code for the band edges and the permittivity, and pydefect 0.10.1 for the correction", "known_error": "Twenty-nine levels of Ti to Cu, nearly all in tetrahedral semiconductors, were 0.2 eV from measured ones on average, but both in gaps of over 3.5 eV were 0.8 too high; formation energies were 0.5 eV off for Schottky and Frenkel pairs, nearly all in halides, and a like calculation of neutral oxygen vacancies was 0.8 eV off."}, "notes": ["Charges from +3 to −3 were calculated, in a supercell of 120 atoms whose images lie 9.9 Å apart. There, at one mean-value k-point, away from Γ, VASP relaxed 42 defect structures with PBEsol, and then, with r²SCAN, the best at each charge that the defect held. A relaxation stops, often at its first step in the second functional, once it is predicted to gain under 4 meV more in the first or 8 meV in the second, and that gain is counted. One that runs out of steps may have up to 50 meV left. The size correction (after Kumagai and Oba) uses a static permittivity of 7.8 to 8.7 by axis.", "Only the nearest neighbours are listed, so longer bonds may be left out.", "The remaining notes are on the crystal's structure and ground state.", "The gap in r²SCAN is typically 20 to 30% too narrow, by our tests."], "caution": "Some of these results are doubtful; see the notes after them.", "values": {"stable_charges": null, "transition_levels": null, "formation_energy_with_fermi_level_at_valence_band_top_eV": null, "formation_energy_with_fermi_level_in_mid_gap_eV": null}, "structure": {"cell": {"a": 7.826, "b": 10.795, "c": 8.851, "beta": 107.8}, "sites": [["N", "4e", 0.1793, 0.1552, 0.0542], ["H", "4e", 0.1075, 0.1221, 0.1264], ["H", "4e", 0.0989, 0.2122, -0.0314], ["H", "4e", 0.2113, 0.08, -0.0023], ["H", "4e", 0.2967, 0.1964, 0.1214], ["Sc", "4e", 0.238, 0.6055, 0.2591], ["As", "4e", 0.1321, 0.5937, 0.8298], ["As", "4e", 0.4411, 0.6332, 0.6915], ["O", "4e", 0.0054, 0.5153, 0.2749], ["O", "4e", 0.0822, 0.7315, 0.741], ["O", "4e", 0.1467, 0.5964, 0.019], ["O", "4e", 0.306, 0.6121, 0.5075], ["O", "4e", 0.3435, 0.5493, 0.8156], ["O", "4e", 0.3582, 0.0691, 0.776], ["O", "4e", 0.4591, 0.7199, 0.2565]], "relaxed_in": "r²SCAN", "starting_structure": "a measured one from the Crystallography Open Database"}, "ground_state": {"method": "r²SCAN", "program": "our DFT code", "energy_above_hull_meV_per_atom": 20, "magnetic_order": "none"}, "notes_on_the_results": {"notes": ["The perfect crystal gains by a distortion that a defect or a carrier set off in another calculation, so it is probably unstable at 0 K, and these numbers are for the undistorted form.", "The band edges are HSE06's, by our DFT code, 5.9 eV apart. Aligned by the mean electrostatic potential, HSE06's valence-band top lies 0.80 eV below r²SCAN's, and its conduction-band bottom 0.44 eV above r²SCAN's, whose gap is 4.64 eV with the supercell's settings. Unless it is said below, a deep level stays put while those edges move, so its depth changes by that edge's shift.", "The defect's levels aren't settled, since at a charge of +3 and +1 a run didn't finish or didn't settle, and at a charge of −2 and −3 the whole cell rearranged.", "The study goes on without counting those runs of the defect, so none of the numbers below is settled. That leaves no calculated state at a charge of +3, −2 and −3, though one there may be stable. It may lie far lower, so any formation energy below may be far too high, and any charge beyond those that were calculated is a guess. As the Fermi level rises through the gap, the defect's charge goes from +2 to +1, then 0, then −1. (+2/+1) lies 0.49 eV above the valence-band top and 5.40 eV below the conduction-band bottom. (+1/0) lies 1.02 eV above the valence-band top and 4.87 eV below the conduction-band bottom. (0/−1) lies 4.07 eV above the valence-band top and 1.82 eV below the conduction-band bottom.", "At a charge of −1, with four unpaired electrons and 94% of the atoms' spin on one Fe, it has 6 O at 2.01 to 2.16 Å, where Sc had 6 O at 2.03 to 2.13 Å. At a charge of 0, with five unpaired electrons and 86% of the atoms' spin on one Fe, it has 6 O at 1.95 to 2.05 Å, where Sc had 6 O at 2.03 to 2.13 Å. At a charge of +1, with four unpaired electrons and 88% of the atoms' spin on one Fe, it has 6 O at 1.85 to 2.10 Å, where Sc had 6 O at 2.03 to 2.13 Å, and one H atom has moved 0.9 Å away from the defect's site. At a charge of +2, with three unpaired electrons and 86% of the atoms' spin on one Fe, it has 6 O at 1.83 to 1.93 Å, where Sc had 6 O at 2.03 to 2.13 Å, and 2 H atoms have moved 0.7 to 0.9 Å away from the defect's site.", "Formation energy, not settled: 0.74 eV with the Fermi level in mid-gap (−0.77 eV at the valence-band top and −1.08 eV at the conduction-band bottom), with chemical potentials, counted from the elements at 0 K, of −1.25 eV for Fe and −6.76 eV for Sc, in equilibrium with solid As₂O₃ from the Materials Project, solid H₂O from the Materials Project, solid Sc(OH)₃ from the Materials Project, solid ScAsO₄·H₂O (structure by analogy) and solid Fe₂O₃ from the Materials Project. By these energies the crystal can't form from H₂, N₂ and O₂ at 1000 K and 1 bar (−0.71 eV for H, −1.03 eV for N and −1.10 eV for O), so, of the growths that its competing phases allow, the one that needs the least of those gases is taken, whether or not it is the best. Where the energy is below zero, the defect would form until it had moved the Fermi level. These energies put the crystal 19 meV per atom above its competing phases of other formulas, which is within the functional's error, so it is taken as level with them, which narrows the chemical potentials' range or fixes them.", "At a charge of −1 the defect can capture a hole from the valence-band top, which frees 4.07 eV. Its luminescence isn't settled, since its levels aren't, so these numbers are only for information. The atoms then move, by 2.1 amu^½ Å in mass-weighted distance, and give 0.86 eV to phonons, so the emission peaks at 3.21 eV. Of that relaxation, 0.37 eV is the correction for the cell's size, mostly for the ions' polarisation beyond it. The motion and its forces are only those within the cell. By the forces that set off that motion, the phonons' mean energy is 92 meV, and so the Huang–Rhys factor is 9.4. That makes the band 0.66 eV wide at half its height in the cold, and 0.68 eV at 300 K. The two states' parabolas cross 3.0 eV up, which is the classical barrier to capture without light. Any error in HSE06's gap passes into these energies.", "At a charge of +3, +2, +1, −2 and −3 at least one starting structure didn't settle, or rearranged the whole cell, and is left out. Where Fe has a partly filled d or f shell, its levels are less sure, since r²SCAN misplaces such a shell.", "These further numbers aren't settled. States at a charge of −2 and −3 aren't counted, since the whole cell rearranged. If they are counted, then by r²SCAN's own states, at +2, +1, 0, −1, −2 and −3, (−1/−3) lies 1.50 eV below the conduction-band bottom, and the uncounted state at a charge of −2 misses being stable by 1.17 eV.", "The remaining notes are on the crystal's structure and ground state.", "Learned potentials relaxed some other structures of this formula and put them higher, and DFT didn't calculate them, so one may still be lower."]}, "run_times": {"this_property": ["Our DFT code, r²SCAN single point, 2 runs (60 atoms): 6 s (16 k-points) and 25 s (60 k-points) on 16 vCPUs.", "Our DFT code, HSE06 single point (60 atoms, 8 k-points): 3.4 min on 32 vCPUs (Intel Xeon).", "Our DFT code, r²SCAN single point with band energies (60 atoms, 36 k-points, bands at 4 k-points): 23 s on 16 vCPUs (Intel Xeon).", "Our DFT code, r²SCAN DFPT Γ-point phonons, permittivity and Born charges with their ground state (60 atoms, 16 k-points, further k-points of its own for the field's response): 6.0 min on 16 vCPUs (Intel Xeon).", "pydefect, finite-size charge corrections, 38 runs: 2 to 4 s each on 4 vCPUs, summing to 1.7 min.", "Its runs, timed or not, include those on the perfect crystal, and any on an element, but not those behind its hull of competing phases."]}}